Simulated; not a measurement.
{"formula": "Ba3PbV4O14", "space_group": "P-1", "property": "band gap", "method": {"name": "HSE06, without phonons or spin–orbit coupling, but for the values that name the coupling", "program": "dft"}, "notes": ["The change that spin–orbit coupling makes to the gap is from HSE06 made self-consistent with it.", "Coordinates of k are in the reciprocal axes of the conventional cell."], "values": {"band_gap_eV": 4.4, "gap_type": "direct", "valence_top_at": "zone-boundary point k = (0.5, 0, −0.5)", "conduction_bottom_at": "zone-boundary point k = (0.5, 0, −0.5)", "least_direct_gap_eV": 4.4, "band_gap_with_spin_orbit_eV": 4.29, "least_direct_gap_with_spin_orbit_eV": 4.29}, "structure": {"cell": {"a": 7.348, "b": 7.343, "c": 13.348, "alpha": 99.24, "beta": 93.84, "gamma": 92.12}, "sites": [["Ba", "2i", 0.0798, 0.3336, 0.3403], ["Ba", "2i", 0.2251, 0.76, 0.1593], ["Ba", "2i", 0.3449, 0.3016, 0.6387], ["Pb", "2i", 0.3425, 0.8963, 0.8716], ["V", "2i", 0.1529, 0.815, 0.421], ["V", "2i", 0.182, 0.2105, 0.0847], ["V", "2i", 0.2361, 0.4251, 0.8921], ["V", "2i", 0.4339, 0.8182, 0.6187], ["O", "2i", 0.0125, 0.1133, 0.1401], ["O", "2i", 0.014, 0.3199, 0.5423], ["O", "2i", 0.0605, 0.9555, 0.3476], ["O", "2i", 0.092, 0.4384, 0.7913], ["O", "2i", 0.1036, 0.3038, 0.9732], ["O", "2i", 0.286, 0.3746, 0.1706], ["O", "2i", 0.2817, 0.6688, 0.3484], ["O", "2i", 0.2974, 0.6808, 0.6761], ["O", "2i", 0.2972, 0.9316, 0.5308], ["O", "2i", 0.3099, 0.6396, 0.9527], ["O", "2i", 0.3349, 0.0419, 0.0517], ["O", "2i", 0.4061, 0.3056, 0.4403], ["O", "2i", 0.4079, 0.2999, 0.8476], ["O", "2i", 0.4731, 0.0123, 0.2906]], "relaxed_in": "r²SCAN", "starting_structure": "a calculated one from the Materials Project"}, "ground_state": {"method": "r²SCAN", "program": "dft", "energy_above_hull_meV_per_atom": 0, "band_gap_eV": 3.42, "band_gap_with_spin_orbit_eV": 3.35, "magnetic_order": "none"}, "notes_on_the_results": {"notes": ["The conduction bands are as low at a point near k = (−0.38, 0.17, 0.39), to within 0.01 eV."], "on_the_method": {"known_error": "In our tests on 35 oxides of early transition metals to which it gave over 4 eV, HSE06's gap was always wider than the measured one, mostly an edge of absorption, by 1.0 eV on average."}}, "run_times": {"this_property": ["HSE06 single point with band energies, 2 runs (44 atoms): 23 s (9 k-points, bands at 3 k-points) and 38 s (8 k-points, bands at 7 k-points) on 32 vCPUs (AMD EPYC).", "HSE06+SOC single point with band energies (44 atoms, 9 k-points, bands at 3 k-points): 3.7 min on 32 vCPUs (AMD EPYC).", "Together these used 2.5 vCPU-hours."]}}